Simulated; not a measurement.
{"formula": "BaHgSn2Br8", "space_group": "P-1", "property": "orbital make-up of the electronic states", "method": {"name": "r²SCAN+rVV10, with Löwdin's projections of the states", "program": "our DFT code", "known_error": "In our tests on 61 crystals, our DFT code and VASP agreed within 0.05 eV on a centre and 1 point on a share nine times in ten, but another choice of orbitals often changes a share by 10 to 60% of itself, and typically moves a centre by 0.1 eV, or by 0.3 for an early metal's d and 0.7 for a metal's p."}, "notes": ["Our DFT code projects the states on free atoms' orbitals, made orthogonal by Löwdin's method, and our own script averages over energy, so counts and shares are approximate.", "A shell's centre is the mean energy of the middle 80% of its filled states, over all its element's atoms, and its marks are the means around their 10% and 90% points. Its count includes its share of the bonds, so a formally empty shell has one too.", "Energies are from the valence-band top, and states are counted down to −17 eV. A shell may have gaps between its marks, so its centre is a mean and needn't be a level. Weight in a distant band can pull a mark far out, and the centre too.", "The shares of the highest filled and the lowest empty state are means over any states that are degenerate with them. Those within 0.3 eV can differ, since a flatter band nearby can outweigh that state.", "The empty d shell of Ba is projected on for the shares, and not for the counts.", "The d shell of Ba is wide enough to take in part of the neighbours' states, so its weight in the filled states can be too high.", "These states are calculated without spin–orbit coupling, which would split Ba 5p, Br 4p, Hg 5d and Sn 5p.", "The remaining notes are on the crystal's structure and ground state.", "The gap of a halide in r²SCAN+rVV10 is typically 25 to 35% too narrow, by our tests."], "caution": "Some of these results are doubtful; see the notes after them.", "structure": {"cell": {"a": 6.872, "b": 6.814, "c": 9.207, "alpha": 90.45, "beta": 92.25, "gamma": 90.26}, "sites": [["Ba", "1a", 0, 0, 0], ["Hg", "1b", 0, 0, 0.5], ["Sn", "2i", 0.4856, 0.4898, 0.2629], ["Br", "2i", 0.2028, 0.147, 0.7078], ["Br", "2i", 0.2507, 0.6355, 0.5259], ["Br", "2i", 0.2475, 0.6108, 0.9542], ["Br", "2i", 0.302, 0.1266, 0.2625]], "relaxed_in": "r²SCAN+rVV10", "starting_structure": "a calculated one from the Alexandria database"}, "values": {"filled_shells": {"Ba 5p": {"electrons_per_atom": 6.0, "centre_eV": -12.27, "lower_mark_eV": -12.8, "upper_mark_eV": -12.2}, "Hg 5d": {"electrons_per_atom": 9.9, "centre_eV": -6.37, "lower_mark_eV": -7.0, "upper_mark_eV": -5.3}, "Sn 5s": {"electrons_per_atom": 1.9, "centre_eV": -4.75, "lower_mark_eV": -7.5, "upper_mark_eV": -0.2}, "Sn 5p": {"electrons_per_atom": 1.5, "centre_eV": null, "lower_mark_eV": null, "upper_mark_eV": -1.3}, "Br 4p": {"electrons_per_atom": 5.5, "centre_eV": -2.08, "lower_mark_eV": -4.0, "upper_mark_eV": -0.9}}, "shares_within_0.3_eV_of_the_valence_band_top_percent": {"Br 4p": 65, "Sn 5s": 26, "Sn 5p": 6, "Ba 5d": 1, "the rest": 2}, "shares_within_0.3_eV_of_the_conduction_band_bottom_percent": {"Br 4p": 32, "Sn 5p": 10, "Ba 5d": 4, "Hg 5d": 2, "Sn 5s": 1, "the rest": 51}, "shares_of_the_highest_filled_state_percent": {"Br 4p": 67, "Sn 5s": 27, "Sn 5p": 4, "Hg 5d": 1, "the rest": 1}, "shares_of_the_lowest_empty_state_percent": {"Br 4p": 30, "Sn 5p": 10, "Ba 5d": 7, "Hg 5d": 2, "Sn 5s": 1, "the rest": 51}}, "ground_state": {"method": "r²SCAN+rVV10", "program": "our DFT code", "energy_above_hull_meV_per_atom": 79, "magnetic_order": "none"}, "notes_on_the_results": {"notes": ["Part of Sn 5p lies far down, among the s bands, which pull its lower mark down to −14.3 eV, and can pull its centre too, which comes out at −4.02 eV, so neither is given as a value.", "The highest energy at which Ba 5p holds most of the states is −12.17 eV, and the next band begins 5.00 eV above that.", "The rest of the states lies in shells that aren't named, such as most elements' outer s, or in no orbital, as between the atoms. At the conduction-band bottom it is so large that the named shells are a poor description. Most metals' empty p shells aren't projected on, so their neighbours' counts and shares take in part of that weight."]}, "run_times": {"this_property": ["Our DFT code, r²SCAN+rVV10 single point with density of states, 2 runs (12 atoms, 48 k-points, 384-point k-mesh for the density of states): 74 s to 1.8 min each on 16 vCPUs (Intel Xeon).", "Of these, the runs added for the analysis of the shells (methods run: r²SCAN+rVV10) used 28 vCPU-minutes.", "Of these, the runs added for the analysis of the band edges (methods run: r²SCAN+rVV10) used 20 vCPU-minutes.", "A calculation may also rest on runs that weren't added for it."]}}